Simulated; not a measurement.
{"series": "surface segregation, as the crystal changes (dopant: Zn; its sublattice: cation sites; face: (0001)-2×2 with metal adatoms; cover: none)", "what_changes": "the crystal", "about": "These values are gathered from the members' own records, and the series may have further members that aren't given here. A pair of members is compared in the methods that have both. The methods disagree on it if two put it in opposite orders, each by more than any stated margin, and it's otherwise too close to tell if one is within that margin. Signs are counted likewise. A percentage is null where the mean size is within the margin. Agreement between methods doesn't show that they're right.", "quantities": [{"quantity": "the segregation energy from a deep layer to the lowest site in the outermost layer of the atoms that it replaces, with any cover left in place, in eV", "methods_and_checks": ["Plane-wave PAW DFT on slabs in the DFT code, with no zero-point terms. The structures were relaxed with r²SCAN+rVV10, and any other method is a single point on those. This sort of step missed our check against measurements. Against 6 measured segregation enthalpies on Si(001) and Ge(001), r²SCAN+rVV10 was off by 0.29 eV on average (53% of their mean size), and too low in 4. On the same structures the error was 0.30 eV (53%) in HSE06-D3(BJ), 0.26 eV (47%) in rev-vdW-DF2, 0.28 eV (51%) in RPBE. Of 9 differences over 0.3 eV between those cases, r²SCAN+rVV10 had the right sign in 8, and was off by 0.39 eV (72%) on average. The references are all one laboratory's, from growth that may not have reached equilibrium, and no compound was checked. RPBE has no dispersion term, so can put a state that dispersion binds, as it does a large adsorbed molecule, far too high. The methods' agreement is therefore also counted without it. "], "members": [{"member": "GaN", "note": "Its own record lists a doubt. Its deep reference's carrier lies at the surface, so the value depends on that depth.", "r²SCAN+rVV10": -0.43, "HSE06-D3(BJ)": -0.45, "rev-vdW-DF2": -0.58, "RPBE": -0.7}, {"member": "InN", "note": "Its own record lists a doubt. Its deep reference's carrier lies at the surface, so the value depends on that depth.", "r²SCAN+rVV10": -0.1, "HSE06-D3(BJ)": -0.14, "rev-vdW-DF2": -0.16, "RPBE": -0.21}], "agreement": {"margin": 0.03, "all methods but RPBE": {"on_each_member's_sign": {"agree": 2, "disagree": 0}, "on_each_pair's_order": {"agree": 1, "disagree": 0}}, "all methods": {"on_each_member's_sign": {"agree": 2, "disagree": 0}, "on_each_pair's_order": {"agree": 1, "disagree": 0}}, "HSE06-D3(BJ) against r²SCAN+rVV10": {"on_each_member's_sign": {"agree": 2, "disagree": 0}, "on_each_pair's_order": {"agree": 1, "disagree": 0}, "mean_difference": -0.03, "mean_absolute_difference_as_percent_of_the_mean_size": 11.3, "mean_absolute_difference_in_changes_between_members_as_percent_of_their_mean_size": 6.1}, "rev-vdW-DF2 against r²SCAN+rVV10": {"on_each_member's_sign": {"agree": 2, "disagree": 0}, "on_each_pair's_order": {"agree": 1, "disagree": 0}, "mean_difference": -0.105, "mean_absolute_difference_as_percent_of_the_mean_size": 39.6, "mean_absolute_difference_in_changes_between_members_as_percent_of_their_mean_size": 27.3}, "RPBE against r²SCAN+rVV10": {"on_each_member's_sign": {"agree": 2, "disagree": 0}, "on_each_pair's_order": {"agree": 1, "disagree": 0}, "mean_difference": -0.19, "mean_absolute_difference_as_percent_of_the_mean_size": 71.7, "mean_absolute_difference_in_changes_between_members_as_percent_of_their_mean_size": 48.5}}}, {"quantity": "the segregation energy from a deep layer to the lowest site in the second outermost layer of the atoms that it replaces, with any cover left in place, in eV", "methods_and_checks": ["Plane-wave PAW DFT on slabs in the DFT code, with no zero-point terms. The structures were relaxed with r²SCAN+rVV10, and any other method is a single point on those. This sort of step missed our check against measurements. Against 6 measured segregation enthalpies on Si(001) and Ge(001), r²SCAN+rVV10 was off by 0.29 eV on average (53% of their mean size), and too low in 4. On the same structures the error was 0.30 eV (53%) in HSE06-D3(BJ), 0.26 eV (47%) in rev-vdW-DF2, 0.28 eV (51%) in RPBE. Of 9 differences over 0.3 eV between those cases, r²SCAN+rVV10 had the right sign in 8, and was off by 0.39 eV (72%) on average. The references are all one laboratory's, from growth that may not have reached equilibrium, and no compound was checked. RPBE has no dispersion term, so can put a state that dispersion binds, as it does a large adsorbed molecule, far too high. The methods' agreement is therefore also counted without it. "], "members": [{"member": "GaN", "note": "Its own record lists a doubt. Its deep reference's carrier lies at the surface, so the value depends on that depth.", "r²SCAN+rVV10": -0.67, "HSE06-D3(BJ)": -0.68, "rev-vdW-DF2": -0.7, "RPBE": -0.7}, {"member": "InN", "note": "Its own record lists a doubt. Its deep reference's carrier lies at the surface, so the value depends on that depth.", "r²SCAN+rVV10": -0.83, "HSE06-D3(BJ)": -0.96, "rev-vdW-DF2": -0.97, "RPBE": -1.01}], "agreement": {"margin": 0.03, "all methods but RPBE": {"on_each_member's_sign": {"agree": 2, "disagree": 0}, "on_each_pair's_order": {"agree": 1, "disagree": 0}}, "all methods": {"on_each_member's_sign": {"agree": 2, "disagree": 0}, "on_each_pair's_order": {"agree": 1, "disagree": 0}}, "HSE06-D3(BJ) against r²SCAN+rVV10": {"on_each_member's_sign": {"agree": 2, "disagree": 0}, "on_each_pair's_order": {"agree": 1, "disagree": 0}, "mean_difference": -0.07, "mean_absolute_difference_as_percent_of_the_mean_size": 9.3, "mean_absolute_difference_in_changes_between_members_as_percent_of_their_mean_size": 75.0}, "rev-vdW-DF2 against r²SCAN+rVV10": {"on_each_member's_sign": {"agree": 2, "disagree": 0}, "on_each_pair's_order": {"agree": 1, "disagree": 0}, "mean_difference": -0.085, "mean_absolute_difference_as_percent_of_the_mean_size": 11.3, "mean_absolute_difference_in_changes_between_members_as_percent_of_their_mean_size": 68.8}, "RPBE against r²SCAN+rVV10": {"on_each_member's_sign": {"agree": 2, "disagree": 0}, "on_each_pair's_order": {"agree": 1, "disagree": 0}, "mean_difference": -0.105, "mean_absolute_difference_as_percent_of_the_mean_size": 14.0, "mean_absolute_difference_in_changes_between_members_as_percent_of_their_mean_size": 93.8}}}]}